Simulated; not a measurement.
{"material": "amorphous SiO₂/largely crystalline HfO₂ with an oxide layer of Pa, at 3.6×10¹⁴ cations/cm²", "family": "thinner and thicker dipole layers between amorphous silica and largely crystalline hafnia", "design": {"dopant": "Pa", "codopant": null, "share": 50, "cations": 4}, "added_cations_1e14_per_cm2": {"Pa": 3.63}, "method": "Learned potentials made this structure. NEP89 quenched the two films, and PET-MAD relaxed them, and then, with every mass set to 25 u, melted the middle of the stack at 5000 K, held it at 3200 K for 4.5 ps, cooled it to 1400 K in 9 ps and then to 100 K, and relaxed it. r²SCAN at 500 eV (PAW, Γ point, dipole correction) then relaxed it for up to 12 steps, towards 0.12 eV/Å. Atoms tagged 0 stayed where the potentials put them, and those tagged 2 moved as one body. The undoped stacks' and crystalline oxides' values were calculated beforehand in the DFT code, with the same PAW files. A threshold shift is the vacuum step of a blank, which is the same stack with a layer of HfO₂, less this stack's. The blank's layer has as many cations as this one. What HSE06 adds to the blank is taken from a blank with eight. No cell was tested for whether bonds still join the silica to the hafnia.", "check_against_measurements": "At this dose the method failed its check. With La, Al and Y, mean shifts from the blank were 0.165 V off, where predicting no shift gives 0.166, though the three came out in the measured order. From the stack with no layer, which wasn't the check's zero, they were 0.05 V off. The measured values were interpolated or scaled from other doses, and the other elements and quantities are unchecked at this one. No measured shift was compared for Pa.", "limits": "There is no silicon channel, gate metal or fixed charge, and the layer was put at the interface by hand. The potentials have no explicit long-range electrostatics. PET-MAD's energies favour large dipoles more than r²SCAN's do, so it probably exaggerates differences between layers. The slab's free faces can set its gap. The melt's height is fixed by an assumed volume for each oxide, which the added thickness mostly repeats.", "note": "This is one small glass. Its step scatters from glass to glass by 0.6 to 1.2 V, depending on the layer, so only the mean of many is a prediction. A state's shares are as the DFT code divides it among the atoms, and another division would give other shares.", "zero_of_the_shifts": "The blank only adds HfO₂ to HfO₂, which should shift nothing, yet its vacuum step lies 0.21 ± 0.05 V from that of the stack with no layer, for an unknown cause. So the zero of these shifts is unsure by about that much, and those from the blank were mostly more negative than the measured ones.", "threshold_shift_of_all_cells_V": {"mean": -0.233, "standard_error": 0.067, "cells": 126, "mean_from_the_stack_with_no_layer": -0.027}, "r2SCAN": {"vacuum_step_hafnia_less_silica_eV": -2.918, "slab_gap_eV": 1.46, "highest_filled_state_shares": {"Si": 0.05, "O": 0.95, "Hf": 0.0, "Pa": 0.0}, "lowest_empty_state_shares": {"Si": 0.0, "O": 0.17, "Hf": 0.04, "Pa": 0.79}, "threshold_shift_V": 1.225, "largest_force_left_eV_per_angstrom": 0.12, "dopants": {"Pa": {"effective_coordination_number": 4.84, "oxygen_bond_angstrom": 2.153, "share_of_its_oxygens_on_Si": 0.45, "share_of_its_oxygens_on_Hf": 0.7}}, "Si_O_Si_bridges": 41, "oxygens_on_one_Si": 15, "O_O_bonds": 0}, "structure_from_the_learned_potentials": {"cell_angstrom": [10.5, 10.5, 28.0], "elements": "Si Si O O O Si O Si Si O O Si O O Si O O O O O O Si O O Si Si Si Si O O O Si O O O O Si O Si O O O O O Si O O O Si O O Si O Si O O Si O O O Si O Si O O O O O Si O Si O Hf O Hf O O O O O O O O O Hf Hf Hf Hf O O O O O O O Hf Hf Hf O O O O O Hf Hf O O O O Hf O Hf O O O Hf O Hf Hf O Hf O O Hf O O O O Hf Hf Hf O Hf O O O O O Hf O Hf O O O Pa O O O O O Pa O Pa O O O Pa O", "tags": "11010011101110000100101101000010011000100000001101111100010111110011101111111111112121212122211211222122222122221212212212121221212111212111122211111111111111", "positions_angstrom": [[6.62, 5.009, 12.914], [5.714, 7.533, 9.511], [6.332, 1.3, 5.182], [3.662, 4.346, 10.559], [5.314, 8.679, 8.389], [4.929, 1.329, 6.036], [4.296, 1.888, 11.668], [7.705, 3.657, 10.463], [3.915, 6.295, 15.443], [9.841, 3.925, 6.909], [8.958, 2.721, 10.887], [0.743, 7.159, 10.47], [0.856, 2.293, 11.537], [1.359, 10.039, 5.429], [8.41, 9.022, 7.376], [3.289, 8.158, 5.609], [5.456, 6.79, 6.405], [6.202, 3.079, 10.497], [3.045, 9.826, 7.622], [9.927, 9.384, 6.947], [4.449, 6.694, 10.019], [8.284, 3.799, 7.371], [0.384, 8.52, 9.587], [5.42, 1.568, 14.216], [10.483, 0.13, 6.074], [8.549, 3.618, 15.046], [7.74, 1.018, 5.956], [6.879, 6.454, 7.1], [4.402, 2.863, 6.116], [0.426, 1.409, 6.944], [7.44, 4.257, 14.051], [3.821, 6.833, 6.388], [3.861, 0.31, 5.345], [5.239, 4.157, 12.667], [6.57, 8.005, 10.785], [8.003, 7.577, 6.771], [0.567, 2.962, 7.335], [3.082, 6.84, 7.866], [10.372, 2.153, 10.242], [7.867, 2.301, 6.943], [8.279, 9.181, 8.968], [9.19, 0.723, 5.203], [6.716, 6.516, 8.719], [3.444, 5.372, 5.762], [4.472, 10.071, 8.395], [1.948, 3.514, 6.761], [9.139, 9.117, 11.44], [4.264, 10.421, 9.963], [2.856, 9.693, 5.991], [8.866, 7.601, 13.529], [7.546, 4.979, 11.504], [3.351, 5.728, 9.244], [4.592, 9.677, 12.53], [4.191, 8.989, 13.977], [8.104, 3.951, 8.962], [0.556, 2.949, 8.953], [3.469, 4.04, 6.711], [9.774, 6.469, 10.71], [7.447, 10.14, 6.738], [7.667, 6.965, 16.444], [4.746, 3.4, 11.202], [5.537, 9.115, 14.942], [1.543, 1.364, 12.652], [8.386, 2.03, 14.796], [3.98, 4.497, 8.216], [5.157, 0.792, 7.569], [1.837, 6.118, 9.906], [10.078, 0.588, 9.84], [3.947, 0.297, 11.49], [7.414, 4.981, 6.675], [9.626, 9.52, 9.935], [1.168, 7.781, 11.962], [0.722, 5.36, 15.834], [0.603, 6.901, 17.362], [7.578, 7.145, 18.418], [10.396, 0.155, 18.492], [6.338, 5.467, 18.625], [0.531, 1.763, 16.473], [6.616, 6.608, 13.171], [2.389, 2.071, 13.883], [7.973, 1.415, 17.47], [7.398, 9.302, 17.665], [2.364, 9.591, 22.809], [3.301, 1.841, 16.368], [2.362, 2.907, 21.284], [0.784, 8.965, 17.755], [5.861, 8.156, 21.29], [8.206, 7.286, 11.61], [4.112, 6.752, 20.804], [2.662, 5.214, 15.412], [9.363, 9.587, 22.814], [7.611, 9.274, 20.997], [2.361, 1.531, 22.756], [9.297, 2.8, 19.202], [5.78, 2.416, 16.554], [4.114, 0.242, 22.381], [0.495, 5.714, 18.955], [1.795, 0.662, 15.483], [2.362, 6.781, 22.759], [0.612, 9.274, 20.994], [0.615, 6.753, 20.803], [4.944, 0.229, 18.21], [0.612, 4.024, 20.991], [5.862, 2.908, 21.284], [7.613, 0.24, 22.382], [2.36, 4.339, 22.81], [7.61, 6.754, 20.803], [0.6, 4.219, 17.602], [4.111, 1.503, 20.8], [7.612, 5.491, 22.383], [0.614, 1.502, 20.798], [9.362, 2.907, 21.284], [2.38, 8.388, 19.13], [5.863, 4.336, 22.813], [6.009, 2.824, 19.205], [4.112, 5.491, 22.385], [7.613, 1.503, 20.799], [7.263, 7.851, 14.785], [0.613, 5.49, 22.382], [9.362, 6.778, 22.757], [7.643, 3.889, 18.406], [4.112, 4.025, 20.996], [8.907, 5.526, 18.808], [9.362, 8.157, 21.288], [2.409, 5.476, 19.264], [4.115, 9.277, 20.992], [9.362, 1.527, 22.752], [2.405, 2.456, 19.107], [2.363, 8.157, 21.287], [4.293, 2.178, 18.29], [0.613, 0.242, 22.38], [0.381, 9.445, 15.834], [4.051, 9.01, 18.171], [9.303, 8.274, 19.132], [5.862, 9.585, 22.818], [0.722, 6.966, 14.672], [9.363, 4.337, 22.811], [4.123, 4.124, 17.641], [4.259, 5.755, 18.673], [4.005, 7.046, 16.972], [0.574, 2.235, 18.329], [5.863, 1.525, 22.751], [7.613, 4.025, 20.994], [5.859, 6.776, 22.759], [6.917, 0.745, 15.607], [8.083, 9.68, 14.915], [2.497, 9.899, 17.136], [2.359, 0.237, 11.808], [0.526, 0.468, 13.6], [8.121, 4.02, 16.55], [0.394, 8.688, 13.685], [3.868, 7.372, 14.228], [8.252, 0.068, 18.91], [5.641, 7.942, 19.084], [2.794, 9.659, 14.415], [10.015, 4.248, 14.775], [4.394, 3.142, 15.035], [5.132, 5.252, 15.23]]}, "structure_after_r2SCAN": {"cell_angstrom": [10.5, 10.5, 28.0], "elements": "Si Si O O O Si O Si Si O O Si O O Si O O O O O O Si O O Si Si Si Si O O O Si O O O O Si O Si O O O O O Si O O O Si O O Si O Si O O Si O O O Si O Si O O O O O Si O Si O Hf O Hf O O O O O O O O O Hf Hf Hf Hf O O O O O O O Hf Hf Hf O O O O O Hf Hf O O O O Hf O Hf O O O Hf O Hf Hf O Hf O O Hf O O O O Hf Hf Hf O Hf O O O O O Hf O Hf O O O Pa O O O O O Pa O Pa O O O Pa O", "tags": "11010011101110000100101101000010011000100000001101111100010111110011101111111111112121212122211211222122222122221212212212121221212111212111122211111111111111", "positions_angstrom": [[6.525, 4.984, 12.825], [5.69, 7.528, 9.492], [6.332, 1.3, 5.182], [3.61, 4.347, 10.537], [5.314, 8.679, 8.389], [4.929, 1.329, 6.036], [4.203, 1.885, 11.63], [7.646, 3.612, 10.424], [3.796, 6.214, 15.206], [9.841, 3.925, 6.909], [8.88, 2.661, 10.864], [0.721, 7.126, 10.372], [0.786, 2.357, 11.501], [1.359, 10.039, 5.429], [8.41, 9.022, 7.376], [3.289, 8.158, 5.609], [5.456, 6.79, 6.405], [6.142, 3.037, 10.446], [3.045, 9.826, 7.622], [9.927, 9.384, 6.947], [4.439, 6.679, 10.018], [8.284, 3.799, 7.371], [0.379, 8.501, 9.507], [5.306, 1.526, 14.085], [10.483, 0.13, 6.074], [8.492, 3.515, 14.855], [7.74, 1.018, 5.956], [6.879, 6.454, 7.1], [4.402, 2.863, 6.116], [0.426, 1.409, 6.944], [7.409, 4.261, 13.921], [3.821, 6.833, 6.388], [3.861, 0.31, 5.345], [5.172, 4.092, 12.615], [6.545, 8.039, 10.76], [8.003, 7.577, 6.771], [0.567, 2.962, 7.335], [3.082, 6.84, 7.866], [10.318, 2.157, 10.203], [7.867, 2.301, 6.943], [8.279, 9.181, 8.968], [9.19, 0.723, 5.203], [6.716, 6.516, 8.719], [3.444, 5.372, 5.762], [4.472, 10.071, 8.395], [1.948, 3.514, 6.761], [9.203, 9.04, 11.422], [4.261, 10.432, 9.943], [2.856, 9.693, 5.991], [8.739, 7.518, 13.427], [7.465, 4.966, 11.424], [3.34, 5.725, 9.216], [4.484, 9.667, 12.472], [4.019, 8.913, 13.849], [8.104, 3.951, 8.962], [0.556, 2.949, 8.953], [3.469, 4.04, 6.711], [9.748, 6.441, 10.607], [7.447, 10.14, 6.738], [7.562, 6.929, 16.242], [4.681, 3.369, 11.134], [5.292, 9.061, 14.918], [1.454, 1.353, 12.54], [8.192, 1.94, 14.656], [3.98, 4.497, 8.216], [5.157, 0.792, 7.569], [1.81, 6.079, 9.843], [10.079, 0.57, 9.849], [3.866, 0.301, 11.434], [7.414, 4.981, 6.675], [9.641, 9.501, 9.9], [1.166, 7.756, 11.862], [0.618, 5.285, 15.563], [0.485, 6.812, 17.139], [7.45, 7.034, 18.203], [10.277, 0.091, 18.245], [6.214, 5.371, 18.356], [0.378, 1.681, 16.247], [6.454, 6.578, 13.056], [2.326, 2.028, 13.768], [7.709, 1.408, 17.338], [7.254, 9.326, 17.407], [2.239, 9.516, 22.56], [3.158, 1.784, 16.195], [2.237, 2.832, 21.034], [0.66, 8.869, 17.527], [5.736, 8.081, 21.04], [8.152, 7.204, 11.489], [3.987, 6.678, 20.554], [2.563, 5.106, 15.138], [9.238, 9.513, 22.564], [7.486, 9.2, 20.747], [2.236, 1.456, 22.506], [9.187, 2.702, 18.963], [5.622, 2.434, 16.344], [3.989, 0.167, 22.131], [0.38, 5.609, 18.708], [1.678, 0.592, 15.307], [2.237, 6.707, 22.509], [0.487, 9.2, 20.744], [0.49, 6.679, 20.553], [4.801, 0.161, 17.901], [0.487, 3.95, 20.741], [5.737, 2.833, 21.034], [7.488, 0.166, 22.132], [2.235, 4.265, 22.561], [7.485, 6.68, 20.553], [0.507, 4.136, 17.362], [3.986, 1.429, 20.55], [7.488, 5.416, 22.133], [0.49, 1.428, 20.548], [9.237, 2.832, 21.034], [2.284, 8.309, 18.88], [5.738, 4.261, 22.563], [5.854, 2.77, 18.98], [3.987, 5.416, 22.135], [7.488, 1.428, 20.55], [7.095, 7.814, 14.607], [0.488, 5.416, 22.132], [9.238, 6.703, 22.507], [7.517, 3.769, 18.165], [3.988, 3.95, 20.746], [8.782, 5.434, 18.598], [9.237, 8.082, 21.038], [2.289, 5.387, 19.063], [3.99, 9.203, 20.743], [9.237, 1.452, 22.503], [2.28, 2.378, 18.879], [2.238, 8.083, 21.037], [4.16, 2.104, 18.067], [0.488, 0.167, 22.13], [0.234, 9.354, 15.636], [3.938, 8.927, 17.872], [9.164, 8.248, 18.879], [5.737, 9.51, 22.568], [0.61, 6.904, 14.473], [9.238, 4.263, 22.561], [3.955, 4.061, 17.39], [4.122, 5.676, 18.429], [3.84, 6.956, 16.726], [0.461, 2.177, 18.085], [5.738, 1.45, 22.501], [7.488, 3.95, 20.744], [5.734, 6.702, 22.509], [6.7, 0.672, 15.438], [7.841, 9.661, 14.645], [2.356, 9.823, 16.912], [2.265, 0.243, 11.674], [0.443, 0.443, 13.468], [8.141, 3.962, 16.362], [0.228, 8.639, 13.47], [3.766, 7.284, 13.993], [8.171, 0.012, 18.674], [5.519, 7.862, 18.82], [2.575, 9.511, 14.231], [9.979, 4.081, 14.534], [4.237, 3.119, 14.872], [5.04, 5.201, 15.056]]}, "run_times": ["melt and quench of 2 cells with the learned potential PET-MAD, 64 runs (158 atoms): 2,570 to 5,644 s each on 4 vCPUs (AMD EPYC, Intel Xeon).", "r²SCAN relaxation, 128 runs (158 atoms): 248 to 4,506 s each on 16 vCPUs (AMD EPYC, Intel Xeon).", "HSE06 single point, 4 runs (158 atoms): 393 to 903 s each on 16 vCPUs (AMD EPYC, Intel Xeon)."]}